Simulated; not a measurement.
{"film": "amorphous InGaZnO₄", "defect": "an oxygen vacancy", "method": "Plane-wave PAW DFT in VASP 6.6.1, with the potentials In_d, Ga_d_GW, Zn, O and H, at 450 eV, in a periodic amorphous cell of about 72 metal atoms, made self-consistent at the one k-point (¼, ¼, ¼). Each run begins with a rough one in PBEsol, which in a charged cell gives a BRMIX warning, as it starts from neutral atoms. Every run is a single point at a structure that r²SCAN relaxed in our DFT code, in a cell that a learned potential had quenched. A defect's structure is a minimum from a search about one site. It needn't be the lowest there, nor its charge the stable one. The cell has one defect for about 100 O, and a uniform background cancels any charge. Its O are matched to the perfect film's by the least movement, which also names any vacant site, and a distance from the defect is from the nearest of that site and its H. r²SCAN and LAK are meta-GGAs, and HSE06 is a screened hybrid. A quadrupole coupling, as NMR sees it, is C_Q = eQV_zz/h, where V_zz is the largest principal value in size of the electric field gradient at the nucleus, with the atoms at rest and no spin. η is that tensor's asymmetry, from 0 to 1, and near 1 the sign of C_Q means little. Q is 2.85783 for ²H, −25.58 for ¹⁷O, 772 for ¹¹⁵In, 107 for ⁷¹Ga and 122 for ⁶⁷Zn, in mb (Pyykkö, Mol. Phys. 116, 1328, 2018), the last good to 8%. The cores are frozen, so their polarisation is left out. The atoms described are any H, any hydroxyl's O, the nearest metal to any H on metal and, where electrons are trapped, the nearby metal or pair of metals whose spheres gain most s electrons in r²SCAN. Beside an H, those must also match the metals that hold the electrons in our DFT code. If that leaves no O or no metal, the most changed one is added, which is that within 4 Å whose 1s level the defect moves most, up or down. In, Ga and Zn count as bonded to O within 2.65, 2.35 and 2.5 Å, and to H within 2.45, 2.2 and 2.25, and H to O within 1.3.", "film's_making": "The film is modelled by 8 cubic, periodic and stoichiometric cells of 168 atoms, with no surface and no hydrogen of their own. A learned potential cooled each from a melt, at 10 K/ps from 1,900 to 700 K, at no pressure. r²SCAN relaxed the cells to zero pressure, though a cube keeps a shear stress of about 1 GPa, and aged them: it put a vacancy (neutral, and +2) or a proton at each O, or a hydride beside each metal atom, relaxed, undid that and relaxed again, and kept any form that was over 0.04 eV lower with no O–O or metal–metal bond. A wider search can still find lower ones. A sputtered or ALD film isn't made so, and its structure may differ.", "known_errors": "Against PySCF's r²SCAN with all electrons in 11 small molecules, the gradients at In, Ga and Zn were on average 10 to 12% too small with the usual potentials, and 2 to 4% with semicore ones, which free the next s and p shells. With either they were about 4% too small at O, and 3% too large at H. In four cells of amorphous InGaZnO₄, semicore potentials raised In's by 10%, Ga's by 9% and Zn's by 4%. No value here is corrected for that. In five defects' cells with the usual potentials, a cutoff of 600 eV or four k-points moved an element's in r²SCAN by under 1% on average. No larger cell was tried, and no second code has repeated a film.", "lab_check": "Against seven measured couplings of Zn, Ga and O in crystalline oxides and hydroxides, r²SCAN's median miss was 20%, which misses our bar of 15%, LAK's 20% and HSE06's 18%. r²SCAN's were 20 to 26% too small at three Ga, 43% at the one Zn, and up to 17% too large at three O. With semicore potentials, which we tried afterwards, its median miss was 18%. We found none at In or H, or in a film.", "series": "Quadrupole couplings: oxygen vacancies in amorphous InGaZnO₄", "cell": {"name": "cell 6, site 92", "atoms_with_no_defect": "In24 Ga24 Zn24 O96", "side_Å": 12.75, "film's_density_g/cm³": 5.84}, "charge": "+2", "metals_about_the_vacant_site_in_the_perfect_film": "InGaZn2", "atoms_within_4_Å_of_the_defect_or_described_below,_by_their_numbers_in_this_cell,_xyz_in_Å": "the vacant site: 0.00 0.00 0.00; Zn 53: -0.65 1.04 -1.39; O 90: -0.38 -1.93 -0.19; O 114: -1.99 1.02 0.24; Ga 31: 1.13 -1.87 0.90; Zn 64: -0.45 1.94 1.46; O 102: 0.86 -0.76 2.35; O 135: 0.30 -0.32 -2.59; In 6: -2.36 -1.15 0.07; O 109: 0.31 2.57 -0.53; O 100: 1.59 1.76 1.69; O 161: -2.52 -0.84 -1.94; O 103: 2.84 -1.74 0.28; Ga 30: 1.99 2.79 0.23; Ga 38: -1.11 -1.50 -2.89; Ga 42: 2.24 0.44 2.82; O 120: -1.20 2.03 -3.00; Zn 60: 0.04 -3.67 -1.08; O 89: -2.93 -1.42 2.02", "about_this_form": ["A wider search in r²SCAN has since found a lower form at this site and charge.", "The film doesn't go back once this defect is undone, so its changes include a lasting rearrangement."], "nuclei": [{"nucleus": "¹⁷O of atom 114", "is": "the most changed O within 4 Å", "neighbours_(and_how_many_O_each_metal_has)": "Ga at 1.95 Å (4 O), Zn at 2.11 Å (4 O), Zn at 2.17 Å (5 O), In at 2.20 Å (5 O)", "from_the_defect_Å": 2.24, "in_the_perfect_film": "Ga at 1.85 Å (4 O), Zn at 2.05 Å (5 O), In at 2.17 Å (5 O), In at 2.42 Å (5 O)", "moved_from_there_Å": 0.84, "in_the_perfect_film_in_r²SCAN": {"C_Q_MHz": -2.81, "η": 0.63}, "C_Q_MHz": {"r²SCAN": -2.98, "LAK": -2.89, "HSE06": -3.03}, "η": {"r²SCAN": 0.53, "LAK": 0.49, "HSE06": 0.59}}, {"nucleus": "⁶⁷Zn of atom 53", "is": "the most changed metal within 4 Å", "neighbours": "O at 1.97, 2.00, 2.05 and 2.11 Å; nearest metal In at 2.98 Å", "from_the_defect_Å": 1.86, "in_the_perfect_film": "O at 1.97, 2.01, 2.07, 2.07 and 2.24 Å; nearest metal Zn at 2.93 Å", "moved_from_there_Å": 1.13, "in_the_perfect_film_in_r²SCAN": {"C_Q_MHz": 22.9, "η": 0.3}, "C_Q_MHz": {"r²SCAN": -13.0, "LAK": -13.3, "HSE06": -13.5}, "η": {"r²SCAN": 0.43, "LAK": 0.43, "HSE06": 0.46}}], "other_atoms_within_4_Å": {"columns": "the atom (and its neighbours), its distance from the defect in Å, C_Q in MHz in the perfect film in r²SCAN, the same here in r²SCAN, LAK and HSE06, and η here in r²SCAN", "rows": ["O 90 (InGaZn, was In2GaZn) 1.97 -2.22 4.85 4.57 5.02 0.85", "Ga 31 (4 O) 2.36 17.6 18.3 18.3 19.1 0.64", "Zn 64 (5 O) 2.47 15.6 11.0 11.3 11.4 0.73", "O 102 (Ga2Zn) 2.62 5.37 4.06 3.82 4.21 0.51", "O 135 (Ga2Zn2) 2.63 -2.81 4.06 3.86 4.17 0.57", "In 6 (5 O) 2.63 -179 -380 -377 -402 0.27", "O 109 (InGaZn2) 2.65 -2.56 -3.15 -2.92 3.33 0.98", "O 100 (Ga2Zn) 2.91 5.63 5.72 5.31 5.93 0.53", "O 161 (InGaZn) 3.29 5.52 3.85 3.60 4.06 0.82", "O 103 (Ga2Zn, was Ga2Zn2) 3.35 -4.25 -5.07 -4.81 -5.29 0.88", "Ga 30 (4 O) 3.43 -13.6 -16.5 -16.3 -17.2 0.51", "Ga 38 (4 O) 3.44 9.5 11.8 11.8 12.2 0.83", "Ga 42 (4 O) 3.63 15.8 17.3 17.2 17.8 0.43", "O 120 (InZn3) 3.82 2.99 -1.67 -1.56 -1.75 0.39", "Zn 60 (4 O) 3.82 20.4 -14.2 -14.6 -15.1 0.72", "O 89 (In3) 3.83 5.23 4.93 4.55 5.20 0.79"]}, "run_times": ["r²SCAN ground state, with core levels and field gradients, in VASP, 2 runs (167 to 168 atoms): 497 to 676 s each on 16 vCPUs (AMD EPYC, Intel Xeon).", "LAK ground state, with core levels and field gradients, in VASP (167 atoms): 1,117 s on 16 vCPUs (AMD EPYC).", "HSE06 ground state, with core levels and field gradients, in VASP (167 atoms): 3,125 s on 16 vCPUs (AMD EPYC)."]}